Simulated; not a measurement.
{"formula": "Ba4Bi2O", "space_group": "I4mm", "property": "surface energy and band edges", "of": {"face": "(1 1 2)", "terminations": ["half a plane of O, with Bi at 1.09 Å beneath it as cut", "half a plane of O, with Bi at 0.80 Å beneath it as cut"]}, "method": {"name": "r²SCAN+rVV10 on a slab, with HSE06 for the band edges that are marked so", "program": "dft", "known_error": "We haven't tested such a face's values against measurement."}, "notes": ["Those differ slightly, which adds to the error of any difference between the runs, and can by itself fail a check.", "The cut leaves half of one plane on each side, and a face that ends in a whole plane can have very different values.", "The cut breaks 10.7 Ba–Bi (3.66 to 3.80 Å) and 3.3 Ba–O (2.65 to 2.70 Å) bonds per nm², for the two new faces together.", "The slab's two sides differ, so its energy and stress are their means, and any pair of numbers is in the order of the terminations.", "The slab is bare and stoichiometric. A learned potential (PET-OMat) chose its cut and starting positions, from which r²SCAN+rVV10 relaxed it, with its middle held. A reconstruction may have been missed.", "The remaining notes are on the crystal's structure and ground state.", "The ground state's two gaps alone don't show whether spin–orbit coupling has inverted the bands.", "Without spin–orbit coupling, the gap in r²SCAN+rVV10 of a compound of Pb, Bi or Po can be far wider than the real one, as it is in PbTe and Bi₂Te₃.", "With spin–orbit coupling a gap in r²SCAN+rVV10 is usually too narrow, unless the bands are inverted, so it needn't be nearer the real one than the gap without."], "caution": "Some of these results are doubtful; see the notes after them.", "values": {"mean_surface_energy_J_per_m2": 0.63, "ionisation_energy_eV": null, "electron_affinity_eV": null, "mean_tensile_surface_stress_averaged_over_directions_N_per_m": 0.0, "outer_atoms_move_out_from_slab_middle_A": [{"O": -0.77}, {"O": -0.44}]}, "structure": {"cell": {"a": 5.26, "c": 18.766}, "sites": [["Ba", "2a", 0, 0, 0], ["Ba", "2a", 0, 0, 0.3436], ["Ba", "4b", 0, 0.5, 0.1632], ["Bi", "2a", 0, 0, 0.5276], ["Bi", "2a", 0, 0, 0.8023], ["O", "2a", 0, 0, 0.144]], "relaxed_in": "r²SCAN+rVV10", "starting_structure": "a calculated one from the Materials Project", "slab": {"atoms": 84, "thickness_A": 20.7, "surface_cell": {"a": 10.09, "b": 14.88, "gamma": 90.0}}}, "ground_state": {"method": "r²SCAN+rVV10", "program": "dft", "energy_above_hull_meV_per_atom": 0, "magnetic_order": "none"}, "notes_on_the_results": {"notes": ["Once relaxed, the slab seems to have an electric field inside, which tilts its levels from one face to the other. So its levels are unreliable, and aren't given as values.", "Relaxing forms new Ba–O bonds of 2.40 Å in place of severed ones.", "It moves O atoms by up to 1.2 Å, so the values are of a face that has rearranged, and may no longer end as it was cut.", "The values leave out spin–orbit coupling, which takes the crystal's gap from 0.86 to 0.34 eV, and can move both band edges. If it inverts the bands, the real face may have states that cross the gap.", "Another cut of this face, which the learned potential puts about as low or lower, wasn't calculated to the end or failed a check."]}, "run_times": {"this_property": ["The learned potential PET-OMat, first guess at the structure, which DFT may not use (7 atoms): 7 s on 4 vCPUs (Intel Xeon).", "The learned potential PET-OMat, screening and relaxations of candidate slabs, 5 runs (at most 128 atoms): from 43 s (1 face) to 2.2 min (13 faces) on 16 vCPUs (AMD EPYC), summing to 5.6 min.", "r²SCAN+rVV10 single point, 25 runs: from 11 s (14 atoms, 81 k-points) to 13 min (84 atoms, 30 k-points, cell with vacuum) on 16 vCPUs (AMD EPYC), summing to 50 min.", "r²SCAN+rVV10 single point, 6 runs: from 14 s (7 atoms, 144 k-points) to 54 s (7 atoms, 120 k-points) on 4 vCPUs, summing to 3.3 min.", "r²SCAN+rVV10 single point (21 atoms, 121 k-points, cell with vacuum): 75 s on 16 vCPUs (AMD EPYC).", "r²SCAN+rVV10 relaxation in a fixed cell, 7 runs (cell with vacuum): from 32 s (28 atoms, 9 k-points, 5 steps) to 2.7 min (42 atoms, 21 k-points, 7 steps) on 16 vCPUs (AMD EPYC), summing to 11 min.", "r²SCAN+rVV10 single point with band energies, 3 runs (cell with vacuum): from 1.8 min (42 atoms, 12 k-points, bands at 17 k-points) to 5.5 min (84 atoms, 6 k-points, bands at 12 k-points) on 16 vCPUs (AMD EPYC), summing to 12 min.", "r²SCAN+rVV10 single point with band energies, 2 runs (7 atoms, bands at 1 k-point): 12 s (64 k-points) and 15 s (75 k-points) on 4 vCPUs.", "HSE06 single point with band energies (7 atoms, 75 k-points, bands at 1 k-point): 18 s on 16 vCPUs (AMD EPYC).", "HSE06 single point, 2 runs (28 atoms, cell with vacuum): 16 min (6 k-points) and 39 min (8 k-points) on 16 vCPUs (AMD EPYC).", "HSE06 single point (56 atoms, 4 k-points, cell with vacuum): 43 min on 32 vCPUs (AMD EPYC).", "Together these used 59 vCPU-hours.", "These runs were for 7 cuts of its faces together."]}}